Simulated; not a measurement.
{"formula": "BaWO4", "space_group": "I4_1/a", "property": "relaxed structure and ground state", "method": {"name": "PBE+D3", "program": "dft", "in_general": "The crystal is relaxed with density functional theory in a plane-wave PAW code, using PBE+D3, with spin. That is PBE, a GGA functional, with the D3(BJ) correction for dispersion forces. DFT starts from a learned potential's guess (PET-MAD or PET-OMat) where that lies near the starting structure, and from the starting structure too where the guess goes far. A few collinear magnetic orders are tried wherever a moment survives, and the relaxation keeps the starting symmetry unless such an order lowers it. All this is at 0 K, for perfectly ordered crystals, without zero-point energy, spin–orbit coupling or a Hubbard U."}, "values": {"volume_Å3_per_atom": 16.88, "density_g_per_cm3": 6.31, "formation_energy_eV_per_atom": -2.702, "band_gap_eV": 4.72, "least_direct_gap_eV": 4.75, "magnetic_order": "none"}, "structure": {"origin_choice": 2, "cell": {"a": 5.645, "c": 12.714}, "sites": [["Ba", "4a", 0, 0.25, 0.125], ["W", "4b", 0, 0.25, 0.625], ["O", "16f", 0.1253, 0.0179, 0.7037]], "relaxed_in": "PBE+D3", "starting_structure": "a calculated one from the Materials Project", "before_relaxation": {"space_group": "I4_1/a", "origin_choice": 2, "cell": {"a": 5.667, "c": 12.739}, "sites": [["Ba", "4a", 0, 0.25, 0.125], ["W", "4b", 0, 0.25, 0.625], ["O", "16f", 0.1255, 0.0193, 0.7036]]}}, "notes_on_the_results": {"notes": ["Relaxed BaWO₄: space group I4_1/a, 12 atoms in the primitive cell, 16.88 Å³ per atom, 6.31 g/cm³", "Neighbours: Ba has 8 O (4 at 2.74 and 4 at 2.79 Å) [BaO₈ triangular dodecahedron]. W has 4 O at 1.79 Å [WO₄ tetrahedron]. O has 1 W at 1.79 Å and 2 Ba at 2.74 and 2.79 Å. The shortest Ba–W distance is 3.99 Å.", "Formation energy: −2.702 eV per atom, from bcc Ba (space group Im-3m), bcc W (space group Im-3m) and O₂ molecules.", "Magnetism: no moments survive from a start with parallel spins.", "Band gap (PBE+D3): 4.72 eV, indirect, from Γ to the zone-boundary point k = (0, 0, 1). The least direct gap is 4.75 eV, at Γ. Here k is in the reciprocal axes of the conventional cell."]}, "run_times": {"this_calculation": ["PBE+D3 single point, 2 runs (12 atoms): 7 s (200 k-points) and 26 s (4×4×4 k-mesh, spin-polarised) on 4 vCPUs (Intel Xeon).", "PBE+D3 relaxation (12 atoms, 4×4×4 k-mesh, 5 steps): 22 s on 4 vCPUs (Intel Xeon).", "PBE+D3 single point with band energies, 2 runs (12 atoms, 4×4×4 k-mesh): 3 s (bands at 6 k-points) and 8 s (bands at 44 k-points) on 4 vCPUs (Intel Xeon).", "s-dftd3, D3 dispersion energies at several volumes (12 atoms): 1 s on 4 vCPUs (AMD EPYC).", "Together these used 4.5 vCPU-minutes."]}}